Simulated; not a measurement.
{"formula": "CaB2C2", "space_group": "P4/mbm", "property": "Bader charges", "method": {"name": "r²SCAN, with Bader's analysis of the density", "program": "our DFT code", "known_error": "In our tests on over 100 crystals, our DFT code's and VASP's mean charges of an element differed by 0.01 e in the median, and by about 0.3 e at most, in perchlorates, where our DFT code's match a calculation with all the electrons."}, "notes": ["A Bader charge is not an oxidation state: in a salt it's usually smaller, and in an alloy it also counts how the atoms share the space.", "Our own script averages the atoms' charges, and gives any maximum of the density on a bond between two like atoms of a non-metal or metalloid to those atoms.", "Electrons between the atoms, as in an electride, count as an atom's unless the density has a maximum there."], "caution": "The crystal's structure or ground state is in some doubt; see the notes after the results.", "values": {"mean_charges_e": {"Ca": 1.49, "B": 1.84, "C": -2.59}, "mean_basin_volumes_Å3": {"Ca": 12.1, "B": 3.5, "C": 17.1}}, "structure": {"cell": {"a": 5.341, "c": 3.738}, "sites": [["Ca", "2a", 0, 0, 0], ["B", "4h", 0.139, 0.639, 0.5], ["C", "4h", 0.3404, 0.8404, 0.5]], "relaxed_in": "r²SCAN", "starting_structure": "a calculated one from the Alexandria database"}, "ground_state": {"method": "r²SCAN", "program": "our DFT code", "energy_above_hull_meV_per_atom": 22, "magnetic_order": "none"}, "notes_on_the_results": {"notes": ["The remaining notes are on the crystal's structure and ground state.", "The crystal lies 22 meV per atom above another structure of this formula, one from the Materials Project in space group I4/mcm."]}, "run_times": {"this_property": ["Our DFT code, r²SCAN single point with Bader charges (10 atoms, 800 k-points): 14 s on 4 vCPUs (AMD EPYC)."]}}